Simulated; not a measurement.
{"formula": "Hf2Rh2Al", "space_group": "Immm", "property": "optical response and colour of a metal", "method": {"name": "r²SCAN", "program": "dft", "known_error": "In our tests on 21 metals, its reflectance near 633 nm missed the measured one by 4 percentage points in the median, but by 19 to 28 in copper, TiN and AuAl₂, and in an earlier test by 38 in VN."}, "notes": ["The spectrum is that of independent particles, without local fields or spin–orbit coupling. The free electrons' damping isn't calculated, but taken as 0.1 eV. The transitions between bands are smeared by 0.1 eV, and their lifetimes, which would smooth peaks and dips, are left out.", "A reflectance is a flat surface's at normal incidence, and the colour is that of its mirror reflection in daylight. They and ε are means over polarisations. The film is free-standing and has that mean ε, and the sunlight is AM1.5G. The sphere is far smaller than the wavelength, and a value for a range is a mean over photon energy. The dip is the lowest clear local minimum from 390 to 750 nm, and its place is only rough.", "The lowest plasmon is taken as the first energy at which ε₁ rises through zero with an ε₂ under 2, or under 5 if that zero is sharp. The strongest peak of energy loss can lie far higher. Over 8 eV ε₁ often grazes zero, so the plasmon can be many eV wide, and another zero could have counted. Its energy hasn't been tested against measurement."], "structure": {"cell": {"a": 4.143, "b": 5.509, "c": 7.642}, "sites": [["Hf", "4i", 0, 0, 0.3005], ["Rh", "4g", 0, 0.2614, 0], ["Al", "2b", 0, 0.5, 0.5]], "relaxed_in": "r²SCAN", "starting_structure": "a calculated one from the Alexandria database"}, "values": {"unscreened_plasma_energy_of_free_electrons_eV": 4.48, "least_unscreened_plasma_energy_over_polarisations_eV": 2.95, "polarisation_of_plasmon_and_onset": "along a", "lowest_plasmon_eV": 15.24, "interband_onset_eV": null, "reflectance_percent": {"450 nm": 42, "550 nm": 45, "633 nm": 57, "650 nm": 58}, "permittivity_at_633_nm": {"ε1": -2.8, "ε2": 17}, "dip_in_reflectance": {"wavelength_nm": 490, "reflectance_percent": 39}, "interband_ε2": {"0.5 eV": 57, "0.75 eV": 45, "1 eV": 30, "1.25 eV": 21, "1.5 eV": 19, "2 eV": 15, "3 eV": 15, "5 eV": 11}, "plasmonic_quality_−ε1/ε2_at_633_nm": 0.17, "colour_CIELAB": {"L*": 74, "a*": 9, "b*": 5, "C*": 11}, "sunlight_absorbed_by_an_opaque_piece_percent": 43, "daylight_through_a_10_nm_film_percent": 34, "width_of_hyperbolic_range_eV": 0.0, "absorption_of_a_small_sphere_in_water_um2_per_um3": {"400 to 700 nm": 16, "700 to 1350 nm": 5.7}, "mean_interband_ε2_from_800_to_2500_nm": 33}, "ground_state": {"method": "r²SCAN", "program": "dft", "energy_above_hull_meV_per_atom": 79, "magnetic_order": "none"}, "notes_on_the_results": {"notes": ["The free electrons' plasma energy is 4.48 eV (5.8 along a, 3.0 along b and 4.3 along c). The plasmon is given for light polarised along a, where the crystal conducts best. That polarisation's ε₁ first rises through zero at 2.35 eV, but with an ε₂ of 7.2 that is too damped to count as a plasmon. The lowest zero that is sharp, or has little loss, is the plasmon at 15.24 eV.", "Up to 8 eV, the mean ε₂ of the transitions between bands has a local peak of 15 at 3.0 eV. For light polarised along a, the ε₂ of the transitions between bands is already over 1 at 0.3 eV, the lowest energy that is looked at, so no onset is given. A clear window, in which it stays under 1 just above the plasmon, is looked for only where the plasmon lies under 5 eV.", "At 633 nm, by axis, ε is −6.9 + 12i along a, 5.2 + 21i along b and −6.6 + 17i along c. Depending on the polarisation, it reflects 60% along a, 51% along b and 60% along c, a contrast of 8 points by the unrounded values.", "Between 0.5 and 5 eV, a small sphere of it in water absorbs with its most prominent peak at 2.24 eV, where its cross-section for each volume is 20 μm² per μm³ and ε is −1.9 + 7.6i for the polarisation that absorbs most. By 5 eV that cross-section has risen further, to 44. The sphere's plasmon needs ε₁ near −3.5 and a small ε₂.", "From 3.03 eV to 5.29 eV, ε₁ is negative for one polarisation and positive for another, and that is the widest of several such stretches. But to count as hyperbolic it has to be larger in size than ε₂ in both, and no such range is 0.05 eV wide. Within that stretch it comes nearest at 3.65 eV, where ε is 2.9 + 18i along a, −1.9 + 12i along b and 0.64 + 13i along c."]}, "run_times": {"this_property": ["r²SCAN single point with independent-particle optics (5 atoms, 768 k-points, 384-point k-mesh for the optics, 93 bands, k·p interpolation between the k-points): 66 s on 4 vCPUs (AMD EPYC)."]}}